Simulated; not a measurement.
{"formula": "CrFeP", "space_group": "Pnma", "property": "surface energy and band edges", "of": {"face": "(1 0 0)", "termination": "Cr, with Fe at 0.72 Å beneath it as cut"}, "method": {"name": "r²SCAN on a slab", "program": "dft"}, "notes": ["The slab is bare and stoichiometric. A learned potential (PET-OMat) chose its cut and starting positions, from which r²SCAN relaxed it, with its middle held.", "The remaining notes are on the crystal's structure and ground state.", "r²SCAN's large moments can open a gap in a chalcogenide or pnictide of Fe, Co or Ni that is really a metal, as FeSe is, though a real gap may also be over twice as wide.", "r²SCAN can choose the wrong magnetic order, or give one to a crystal that really has none."], "caution": "Some of these results are doubtful; see the notes after them.", "structure": {"cell": {"a": 5.854, "b": 3.576, "c": 6.566}, "sites": [["Cr", "4c", 0.0212, 0.25, 0.175], ["Fe", "4c", 0.1444, 0.25, 0.563], ["P", "4c", 0.2752, 0.25, 0.876]], "relaxed_in": "r²SCAN", "starting_structure": "a measured one from the Crystallography Open Database", "slab": {"atoms": 36, "thickness_A": 17.6, "surface_cell": {"a": 3.58, "b": 6.57, "gamma": 90.0}}}, "values": {"surface_energy_J_per_m2": null, "ionisation_energy_eV": null, "electron_affinity_eV": null}, "ground_state": {"method": "r²SCAN", "program": "dft", "energy_above_hull_meV_per_atom": 0, "magnetic_order": "antiferromagnetic"}, "notes_on_the_results": {"notes": ["The slab, or the cell that it's set against, may not have kept the crystal's state of spins and orbitals, since the slab has under a quarter of that cell's gap. So its figures are unreliable, and none is given as a value.", "The cut breaks 17.0 Cr–P (2.51 Å) and 8.5 Fe–P (2.20 Å) bonds per nm², besides 25.6 Cr–Fe (2.66 to 2.70 Å), 8.5 Cr–Cr (2.92 Å) and 8.5 Fe–Fe (2.60 Å) contacts, for the two new faces together."], "on_the_method": {"known_error": "None applies, since it gives no value."}}, "run_times": {"this_property": ["The learned potential PET-OMat, first guess at the structure, which DFT may not use (12 atoms): 9 s on 4 vCPUs (AMD EPYC).", "The learned potential PET-OMat, screening and relaxations of candidate slabs, 3 runs (at most 96 atoms): from 44 s (1 face) to 3.1 min (13 faces) on 16 vCPUs (AMD EPYC), summing to 4.6 min.", "r²SCAN relaxation in a fixed cell, 7 runs (spin-polarised, cell with vacuum): from 57 s (24 atoms, 28 k-points, 6 steps) to 3.3 min (96 atoms, 12 k-points, 4 steps) on 16 vCPUs (AMD EPYC), summing to 12 min.", "r²SCAN single point, 7 runs (spin-polarised): from 42 s (24 atoms, 40 k-points, cell with vacuum) to 4.6 min (96 atoms, 20 k-points, cell with vacuum) on 16 vCPUs (AMD EPYC), summing to 13 min.", "r²SCAN single point, 2 runs (12 atoms, spin-polarised): 40 s (240 k-points) and 61 s (300 k-points) on 4 vCPUs (AMD EPYC).", "r²SCAN single point with band energies, 2 runs (spin-polarised, cell with vacuum): 2.5 min (36 atoms, 40 k-points, bands at 37 k-points) and 7.8 min (96 atoms, 20 k-points, bands at 14 k-points) on 16 vCPUs (AMD EPYC).", "r²SCAN single point with band energies, 2 runs (12 atoms, bands at 1 k-point, spin-polarised): 13 s (54 k-points) and 24 s (160 k-points) on 4 vCPUs (AMD EPYC).", "HSE06 single point with band energies (12 atoms, 54 k-points, bands at 6 k-points, spin-polarised): 58 s on 16 vCPUs (AMD EPYC).", "HSE06 single point (12 atoms, 54 k-points, spin-polarised): 37 s on 16 vCPUs (AMD EPYC).", "Together these used 11 vCPU-hours.", "These runs were for 3 cuts of its faces together."]}}